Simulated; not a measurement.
{"formula": "PdP2S6", "space_group": "C2", "property": "orbital make-up of the electronic states", "method": {"name": "r²SCAN+rVV10, with Löwdin's projections of the states", "program": "our DFT code", "known_error": "In our tests on 61 crystals, our DFT code and VASP agreed within 0.05 eV on a centre and 1 point on a share nine times in ten, but another choice of orbitals often changes a share by 10 to 60% of itself, and typically moves a centre by 0.1 eV, or by 0.3 for an early metal's d and 0.7 for a metal's p."}, "notes": ["Our DFT code projects the states on free atoms' orbitals, made orthogonal by Löwdin's method, and our own script averages over energy, so counts and shares are approximate.", "A shell's centre is the mean energy of the middle 80% of its filled states, over all its element's atoms, and its marks are the means around their 10% and 90% points. Its count includes its share of the bonds, so a formally empty shell has one too.", "Energies are from the valence-band top, and states are counted down to −12 eV, or −17 for P 3p and S 3p. A shell may have gaps between its marks, so its centre is a mean and needn't be a level. Weight in a distant band can pull a mark far out, and the centre too.", "The shares of the highest filled and the lowest empty state are means over any states that are degenerate with them. Those within 0.3 eV can differ, since a flatter band nearby can outweigh that state.", "The rest of the states lies in shells that aren't named, such as most elements' outer s, or in no orbital, as between the atoms. Most metals' empty p shells aren't projected on, so their neighbours' counts and shares take in part of that weight."], "caution": "The crystal's structure or ground state is in some doubt; see the notes after the results.", "structure": {"cell": {"a": 5.796, "b": 10.041, "c": 6.71, "beta": 106.09}, "sites": [["Pd", "2a", 0, 0, 0], ["P", "4c", 0.0541, 0.6668, 0.1678], ["S", "4c", 0.2357, 0.8402, 0.2465], ["S", "4c", 0.2389, 0.1591, 0.244], ["S", "4c", 0.2406, 0.0012, 0.7556]], "relaxed_in": "r²SCAN+rVV10", "starting_structure": "a calculated one from the Alexandria database"}, "values": {"filled_shells": {"Pd 4d": {"electrons_per_atom": 8.6, "centre_eV": -3.81, "lower_mark_eV": -5.7, "upper_mark_eV": -1.8}, "P 3p": {"electrons_per_atom": 2.9, "centre_eV": null, "lower_mark_eV": null, "upper_mark_eV": -2.3}, "S 3p": {"electrons_per_atom": 4.4, "centre_eV": -2.71, "lower_mark_eV": -6.4, "upper_mark_eV": -0.5}}, "shares_within_0.3_eV_of_the_valence_band_top_percent": {"S 3p": 89, "Pd 4d": 4, "P 3p": 3, "the rest": 4}, "shares_within_0.3_eV_of_the_conduction_band_bottom_percent": {"S 3p": 63, "Pd 4d": 26, "P 3p": 4, "the rest": 7}, "shares_of_the_highest_filled_state_percent": {"S 3p": 93, "Pd 4d": 3, "P 3p": 1, "the rest": 2}, "shares_of_the_lowest_empty_state_percent": {"S 3p": 58, "Pd 4d": 29, "P 3p": 5, "the rest": 8}}, "ground_state": {"method": "r²SCAN+rVV10", "program": "our DFT code", "energy_above_hull_meV_per_atom": 48, "magnetic_order": "none"}, "notes_on_the_results": {"notes": ["Part of P 3p lies far down, among the s bands, which pull its lower mark down to −13.4 eV, and can pull its centre too, which comes out at −7.29 eV, so neither is given as a value.", "The remaining notes are on the crystal's structure and ground state.", "At its size, the gap in r²SCAN+rVV10 is typically 20 to 40% too narrow, by our tests, and can be under half the real one."]}, "run_times": {"this_property": ["Our DFT code, r²SCAN+rVV10 single point with density of states (9 atoms, 180 k-points, 1,296-point k-mesh for the density of states): 28 s on 16 vCPUs (AMD EPYC)."]}}